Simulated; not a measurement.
{"formula": "ScNbO4", "space_group": "P2/c", "property": "point defect", "of": {"defect": "Nb on Sc's site"}, "method": {"name": "r²SCAN supercell at one k-point, searched from several starting structures in PBEsol, relaxed in VASP, given its energies by single points in our DFT code, corrected for its size, and set against HSE06's band edges", "program": "VASP 6.6.1 for the supercells' structures, with our DFT code for their energies, our DFT code for the band edges and the permittivity, and pydefect 0.10.1 for the correction", "known_error": "This sort of defect wasn't checked systematically, but donors' levels deeper than 0.1 eV were 0.4 eV from measured ones on average, and anion vacancies' 0.6 eV; formation energies were 0.5 eV off for Schottky and Frenkel pairs, nearly all in halides, and a like calculation of neutral oxygen vacancies was 0.8 eV off. All those tests but the oxygen vacancies' had VASP's energies for the supercells, and not our DFT code's. The cells weren't relaxed again in our DFT code, which would usually change the energies only slightly. A capture's relaxation and emission peak are more sensitive to that."}, "notes": ["Charges from +2 to −2 were calculated, in a supercell of 96 atoms whose images lie 11.2 Å apart. There, at one mean-value k-point, away from Γ, VASP relaxed 31 defect structures with PBEsol, and then, with r²SCAN, the best at each charge that the defect held. A relaxation stops, often at its first step in the second functional, once it is predicted to gain under 4 meV more in the first or 8 meV in the second, and that gain is counted. One that runs out of steps may have up to 50 meV left. The size correction (after Kumagai and Oba) uses a static permittivity of 19 to 32 by axis.", "Where Nb has a partly filled d or f shell, its levels are less sure, since r²SCAN misplaces such a shell.", "The remaining notes are on the crystal's structure and ground state.", "In a wide-gap oxide of Ti, V, Nb, Ta, Mo or W, the gap in r²SCAN is typically 0 to 15% below the measured edge of absorption, by our tests."], "caution": "Some of these results are doubtful; see the notes after them.", "structure": {"cell": {"a": 4.821, "b": 5.689, "c": 5.093, "beta": 91.08}, "sites": [["Sc", "2e", 0, 0.1824, 0.25], ["Nb", "2f", 0.5, 0.6838, 0.25], ["O", "4g", 0.236, 0.1144, 0.5928], ["O", "4g", 0.2815, 0.3937, 0.0621]], "relaxed_in": "r²SCAN", "starting_structure": "a calculated one from the Materials Project"}, "values": {"host_band_gap_eV": 5.13, "stable_charges": [2, 1, 0, -1], "transition_levels": [{"charges": "+2/+1", "above_valence_band_eV": 3.96, "below_conduction_band_eV": 1.16}, {"charges": "+1/0", "above_valence_band_eV": 4.32, "below_conduction_band_eV": 0.81}, {"charges": "0/-1", "above_valence_band_eV": 4.71, "below_conduction_band_eV": 0.41}], "formation_energy_with_fermi_level_at_valence_band_top_eV": {"+2": -7.53, "+1": -3.56, "0": 0.76, "-1": 5.47, "-2": 10.77}, "formation_energy_with_fermi_level_in_mid_gap_eV": -2.4, "growth_for_these_energies": {"favours_the_defect": "most", "chemical_potentials_from_elements_at_0_K_eV": {"Nb": -0.93, "Sc": -4.33}, "in_equilibrium_with": ["solid NbO₂ from the Materials Project"]}, "opposite_growth": {"chemical_potentials_from_elements_at_0_K_eV": {"Nb": -7.77, "Sc": -7.99}, "in_equilibrium_with": ["O₂ gas at 1000 K and 1 bar", "solid Sc₂O₃ from the Materials Project"], "adds_to_formation_energy_eV": 3.18}, "unpaired_electrons": {"+2": 0, "+1": 1, "0": 2, "-1": 3}, "capture_of_a_carrier": {"charge_before": 1, "captures": "hole", "zero_phonon_line_eV": 3.96, "relaxation_energy_eV": 0.71, "mean_phonon_energy_meV": 87, "huang_rhys_factor": 8.2, "classical_barrier_to_nonradiative_capture_eV": 3.74, "emission_peak_if_radiative_eV": 3.26, "emission_width_at_300_K_eV": 0.6}}, "ground_state": {"method": "r²SCAN", "program": "our DFT code", "energy_above_hull_meV_per_atom": 0, "magnetic_order": "none"}, "notes_on_the_results": {"notes": ["Aligned by the mean electrostatic potential, HSE06's valence-band top lies 0.71 eV below r²SCAN's, and its conduction-band bottom 0.47 eV above r²SCAN's, whose gap is 3.95 eV with the supercell's settings. Unless it is said below, a deep level stays put while those edges move, so its depth changes by that edge's shift.", "The formation energies and levels are from single points in our DFT code with r²SCAN, at the same k-point, on the structures that VASP relaxed: the perfect cell's and the defect's at charges of +2, +1, 0, −1 and −2. The elements' energies are our DFT code's too, as the chemical potentials are. The structures, the spins, the orbitals that decide which states count and the relaxation that follows a capture are VASP's. So are r²SCAN's own gap and band edges above, and the energy by which the perfect crystal traps a carrier, which therefore compares only roughly with the energies here.", "With r²SCAN, VASP also ran the states that are stable or nearly so in a larger supercell, of 240 atoms whose images lie 15.4 Å apart, but at a charge of −2, a filled level lies too near an empty one there to be sure that it holds its electrons. So they all keep the first cell's energies, of which that state's is less sure than usual.", "At a charge of +2, it has 6 O at 1.92 to 2.14 Å, where Sc had 6 O at 2.06 to 2.20 Å. At a charge of +1, with one unpaired electron and 67% of the atoms' spin on one Nb, it has 6 O at 1.97 to 2.15 Å, where Sc had 6 O at 2.06 to 2.20 Å. At a charge of 0, with two unpaired electrons and 55% of the atoms' spin on one Nb, it has 6 O at 2.03 to 2.13 Å, where Sc had 6 O at 2.06 to 2.20 Å. At a charge of −1, with three unpaired electrons and 41% of the atoms' spin on one Nb, it has 6 O at 2.05 to 2.13 Å, where Sc had 6 O at 2.06 to 2.20 Å.", "At a charge of +1 the defect can capture a hole from the valence-band top, which frees 3.96 eV. The atoms then move, by 1.0 amu^½ Å in mass-weighted distance, and give 0.71 eV to phonons, so the emission peaks at 3.26 eV. Of that relaxation, 0.32 eV is the correction for the cell's size, mostly for the ions' polarisation beyond it. The motion and its forces are only those within the cell. By the forces that set off that motion, the phonons' mean energy is 87 meV, and so the Huang–Rhys factor is 8.2. That makes the band 0.58 eV wide at half its height in the cold, and 0.60 eV at 300 K. The two states' parabolas cross 3.7 eV up, which is the classical barrier to capture without light. Any error in HSE06's gap passes into these energies. Stiff modes rule the phonons' mean energy, so the Huang–Rhys factor is a lower bound. This isn't the light of a transition within Nb's own d or f shells, which wasn't calculated. The hole is taken from its band's edge, though by this method it first traps itself in this crystal, by 0.57 eV, which would lower the zero-phonon line by as much. In our tests in GaN, this method's emission peaks were 0.15 to 0.9 eV too low.", "O₂ is taken as no richer than at 1000 K and 1 bar, and all else is at 0 K. With the Fermi level less than 3.76 eV above the valence-band top its energy is below zero, so it would form until it had pushed the Fermi level back.", "At a charge of −2, where it isn't stable, the last carriers may be the band's own, which only so small a cell holds near the defect. The level (0/−1) lies inside r²SCAN's own conduction band, and would leave the gap if it moved with that edge to HSE06's. By this method, the last electron at a charge of −1 is bound hardly more deeply, if at all, than one that traps itself in the perfect crystal, which gains 0.40 eV with its self-interaction avoided. So it may belong or pass to the host, and that charge may not be stable. Each charge's spin was chosen at a k-point that splits degenerate levels, and in PBEsol unless another came close there, so a higher one may be the true one. Only the nearest neighbours are listed, so longer bonds may be left out. In such a compound of Nb, HSE06's gap may be too wide as well as too narrow, and the levels' depths err with it. The edges' error also passes into the formation energies of charged states, and of those with a shallow or localised carrier."]}, "run_times": {"this_property": ["Our DFT code, r²SCAN single point, 7 runs: from 7 s (12 atoms, 72 k-points) to 78 s (96 atoms, 1 k-point) on 4 vCPUs, summing to 6.4 min.", "Our DFT code, HSE06 single point with band energies (12 atoms, 40 k-points, bands at 12 k-points): 70 s on 16 vCPUs (AMD EPYC).", "Our DFT code, r²SCAN single point with band energies (12 atoms, 144 k-points, bands at 4 k-points): 11 s on 4 vCPUs (AMD EPYC).", "Our DFT code, r²SCAN DFPT Γ-point phonons, permittivity and Born charges with their ground state (12 atoms, 72 k-points, further k-points of its own for the field's response): 17 s on 16 vCPUs (AMD EPYC).", "pydefect, finite-size charge corrections, 32 runs: 2 to 3 s each on 4 vCPUs, summing to 76 s.", "Its runs, timed or not, include those on the perfect crystal, and any on an element, but not those behind its hull of competing phases."]}}